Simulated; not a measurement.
{"formula": "TcO3F", "space_group": "P2_1/c", "property": "dielectric response", "method": {"name": "r²SCAN perturbation theory for the field, and r²SCAN+rVV10 finite displacements for the vibrations, at 0 K", "program": "dft", "known_error": "In our tests against measurements, in r²SCAN, electronic permittivities under 5, in transition metals' compounds, were typically 10% off (4 crystals), and static ones under 20 were 4% off (85, mostly measured at room temperature)."}, "notes": ["The indices and the reflectance, at normal incidence, hold well below the gap and above the vibrations, and the polarisability is by Clausius and Mossotti's relation. A single permittivity is a mean over directions, and the single index and the reflectance follow from the mean electronic permittivity. The principal indices are listed lowest first, and the birefringence is their spread.", "Tensors have x along a and y in the plane of a and b, and a Born tensor is that of the atom at its site's listed position, with a row for each direction of the field. An element's sites are numbered in the structure's order.", "The listed frequencies are harmonic, at Γ and transverse, with each degenerate set given once. Stability away from Γ wasn't calculated.", "The remaining notes are on the crystal's structure and ground state.", "The gap in r²SCAN+rVV10 is typically 20 to 30% too narrow, by our tests."], "values": {"static_permittivity": 7.12, "electronic_permittivity": 3.56, "ionic_permittivity": 3.56, "refractive_index": 1.89, "principal_refractive_indices": [1.789, 1.879, 1.988], "birefringence": 0.199, "reflectance_below_the_gap": 0.094, "electronic_polarisability_Å3_per_formula_unit": 7.15, "static_permittivity_tensor": [[4.36, 0, 0.84], [0, 6.56, 0], [0.84, 0, 10.4]], "electronic_permittivity_tensor": [[3.32, 0, 0.27], [0, 3.53, 0], [0.27, 0, 3.83]], "born_charges_e": [{"site": "Tc", "mean": 4.41, "tensor": [[3.71, 0.23, 0.51], [-0.05, 4.32, -0.23], [0.23, 0.63, 5.22]]}, {"site": "O1", "mean": -1.51, "tensor": [[-1.0, 0.62, -0.96], [0.71, -1.56, 1.2], [-0.95, 1.08, -1.96]]}, {"site": "O2", "mean": -0.79, "tensor": [[-0.37, 0.44, -0.32], [0.29, -1.01, 0.53], [-0.2, 0.71, -1.0]]}, {"site": "O3", "mean": -0.87, "tensor": [[-1.31, -0.64, 0.36], [-0.7, -0.92, 0.23], [0.13, 0.24, -0.38]]}, {"site": "F", "mean": -1.24, "tensor": [[-1.02, 0.14, 0.41], [0.1, -0.83, -0.47], [0.79, -0.37, -1.88]]}], "infrared_active_frequencies_cm-1": [88, 96, 112, 141, 160, 168, 220, 228, 238, 269, 285, 320, 337, 362, 375, 387, 393, 400, 435, 474, 511, 870, 886, 994, 997, 1010, 1013], "permittivity_that_each_adds": [0.03, 1.14, 0.26, 0.15, 0.26, 0.0, 0.16, 0.0, 0.12, 0.17, 0.23, 0.01, 0.06, 0.07, 0.0, 0.04, 0.01, 0.0, 0.0, 0.33, 0.06, 0.1, 0.24, 0.03, 0.05, 0.02, 0.0], "other_optical_frequencies_cm-1": [49, 64, 95, 97, 112, 148, 168, 179, 184, 199, 236, 248, 252, 257, 353, 375, 383, 385, 398, 408, 413, 428, 493, 503, 865, 930, 988, 995, 1016, 1019], "highest_polar_longitudinal_frequency_cm-1": 1028}, "structure": {"cell": {"a": 5.683, "b": 4.994, "c": 9.182, "beta": 93.9}, "sites": [["Tc", "4e", 0.1785, 0.0761, 0.3603], ["O", "4e", 0.0408, 0.215, 0.2049], ["O", "4e", 0.2923, 0.1607, 0.9512], ["O", "4e", 0.4092, 0.5928, 0.8053], ["F", "4e", 0.1579, 0.6388, 0.0455]], "relaxed_in": "r²SCAN+rVV10", "starting_structure": "a measured one from the Crystallography Open Database"}, "ground_state": {"method": "r²SCAN+rVV10", "program": "dft", "energy_above_hull_meV_per_atom": 0, "magnetic_order": "none"}, "notes_on_the_results": {"notes": ["Light that passes straight through the layers has indices of 1.879 and 1.941, which differ by 0.062.", "For a field straight across the layers the static permittivity is 4.51. Of the 3.56 that the ions add to the mean permittivity, 1.14 comes from the vibration at 96 cm⁻¹ (kinetic energy 53% Tc, 33% O and 14% F) and 0.33 from that at 474 cm⁻¹ (74% F and 21% Tc). The polar vibrations' mean frequency, weighted by what each adds and taken over inverse squares, is 141 cm⁻¹.", "The lowest optical vibration's kinetic energy is 51% Tc and 47% O, and the highest one's 89% O and 11% Tc.", "The structure's symmetry forbids piezoelectricity."]}, "run_times": {"this_property": ["r²SCAN+rVV10 finite-difference Γ-point phonons with their ground state (20 atoms, 60 k-points): 3.2 min on 16 vCPUs (AMD EPYC).", "r²SCAN DFPT permittivity and Born charges with their ground state (20 atoms, 60 k-points, further k-points of its own for the field's response): 14 s on 16 vCPUs (AMD EPYC).", "Together these used 55 vCPU-minutes."]}}